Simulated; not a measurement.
{"formula": "Cs2TaF7", "space_group": "C2/c", "property": "band gap", "method": {"name": "HSE06, without phonons or spin–orbit coupling, but for the values that name the coupling", "program": "dft", "known_error": "We have no test on such crystals, and in our tests on other compounds of early transition metals HSE06 was usually wider than the measured gap, mostly an edge of absorption, by 0.4 to 1.0 eV."}, "notes": ["HSE06's band edges were sought on its k-mesh, at points where the ground state's bands lie at or near their edges, and where its own levels pointed to a narrower gap. So a place that symmetry doesn't fix is usually taken from those bands, and is only rough.", "The change that spin–orbit coupling makes to the gap is from HSE06 made self-consistent with it.", "Coordinates of k are in the reciprocal axes of the conventional cell."], "caution": "The crystal's structure or ground state is in some doubt; see the notes after the results.", "values": {"band_gap_eV": 7.73, "gap_type": "direct", "valence_top_at": "near k = (0.05, 0.49, 0.01)", "conduction_bottom_at": "near k = (0.05, 0.49, 0.01)", "least_direct_gap_eV": 7.73, "band_gap_with_spin_orbit_eV": 7.68, "least_direct_gap_with_spin_orbit_eV": 7.68}, "structure": {"cell": {"a": 15.073, "b": 6.995, "c": 9.559, "beta": 131.72}, "sites": [["Cs", "8f", 0.1713, 0.0267, 0.2422], ["Ta", "4e", 0, 0.5568, 0.25], ["F", "4e", 0, 0.8455, 0.25], ["F", "8f", 0.0709, 0.3737, 1.0029], ["F", "8f", 0.0981, 0.3308, 0.3974], ["F", "8f", 0.1491, 0.3881, 0.81]], "relaxed_in": "r²SCAN", "starting_structure": "a calculated one from the Alexandria database"}, "ground_state": {"method": "r²SCAN", "program": "dft", "energy_above_hull_meV_per_atom": 27, "band_gap_eV": 6.17, "band_gap_with_spin_orbit_eV": 6.11, "magnetic_order": "none"}, "notes_on_the_results": {"notes": ["The conduction bands are as low at the zone-boundary point k = (0.5, 0.5, 0), to within 0.01 eV.", "The remaining notes are on the crystal's structure and ground state.", "The crystal's relaxation moved far from the starting structure.", "The crystal lies 27 meV per atom above another structure of this formula, one built by analogy with a form of K₂TaF₇, in space group Pnma."]}, "run_times": {"this_property": ["HSE06 single point with band energies, 2 runs (20 atoms): 15 s (16 k-points, bands at 4 k-points) and 19 s (18 k-points, bands at 7 k-points) on 16 vCPUs (AMD EPYC).", "HSE06+SOC single point with band energies (20 atoms, 16 k-points, bands at 4 k-points): 3.1 min on 32 vCPUs (Intel Xeon).", "Together these used 1.8 vCPU-hours."]}}